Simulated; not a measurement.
{"material": "amorphous SiO₂/largely crystalline HfO₂ with an oxide layer of 75% Na and 25% Ga", "family": "dipole layers between amorphous silica and largely crystalline hafnia", "design": {"dopant": "Ga", "codopant": "Na", "share": 75}, "added_cations_1e14_per_cm2": {"Ga": 1.81, "Na": 5.44}, "method": "Learned potentials made this structure. NEP89 quenched the two films, and PET-MAD relaxed them, and then, with every mass set to 25 u, melted the middle of the stack at 5000 K, held it at 3200 K for 4.5 ps, cooled it to 1400 K in 9 ps and then to 100 K, and relaxed it. r²SCAN at 500 eV (PAW, Γ point, dipole correction) then relaxed it for up to 12 steps, towards 0.12 eV/Å. Atoms tagged 0 stayed where the potentials put them, and those tagged 2 moved as one body. The undoped stacks' and crystalline oxides' values were calculated beforehand in the DFT code, with the same PAW files. A threshold shift is the vacuum step of a blank, which is the same stack with a layer of HfO₂, less this stack's.", "check_against_measurements": "This method missed its check: for six elements, differences between mean shifts were 0.32 V off, where 0.25 was allowed and predicting no change gives 0.44. That supports a large change's direction, and not its size. The other quantities are unchecked. No measured shift was compared for Ga. No measured shift was compared for Na.", "limits": "There is no silicon channel, gate metal or fixed charge, and the layer was put at the interface by hand. The potentials have no explicit long-range electrostatics. PET-MAD's energies favour large dipoles more than r²SCAN's do, so it probably exaggerates differences between layers. The slab's free faces can set its gap. The melt's height is fixed by an assumed volume for each oxide, which the added thickness mostly repeats.", "note": "This is one small glass. Its step scatters from glass to glass by 0.6 to 1.2 V, depending on the layer, so only the mean of many is a prediction. A state's shares are as the DFT code divides it among the atoms, and another division would give other shares.", "zero_of_the_shifts": "The blank only adds HfO₂ to HfO₂, which should shift nothing, yet its vacuum step lies 0.26 ± 0.05 V from that of the stack with no layer, for an unknown cause. So the zero of these shifts is unsure by about that much, and those from the blank were mostly more negative than the measured ones.", "threshold_shift_of_all_cells_V": {"mean": -1.174, "standard_error": 0.081, "cells": 125, "mean_from_the_stack_with_no_layer": -0.91}, "r2SCAN": {"vacuum_step_hafnia_less_silica_eV": 1.362, "slab_gap_eV": 2.614, "highest_filled_state_shares": {"Si": 0.0, "O": 0.94, "Hf": 0.06, "Ga": 0.0, "Na": 0.0}, "lowest_empty_state_shares": {"Si": 0.27, "O": 0.7, "Hf": 0.0, "Ga": 0.0, "Na": 0.03}, "threshold_shift_V": -2.522, "largest_force_left_eV_per_angstrom": 0.097, "dopants": {"Ga": {"effective_coordination_number": 3.95, "oxygen_bond_angstrom": 1.824, "share_of_its_oxygens_on_Si": 0.62, "share_of_its_oxygens_on_Hf": 0.38}, "Na": {"effective_coordination_number": 4.25, "oxygen_bond_angstrom": 2.36, "share_of_its_oxygens_on_Si": 0.73, "share_of_its_oxygens_on_Hf": 0.45}}, "Si_O_Si_bridges": 41, "oxygens_on_one_Si": 13, "O_O_bonds": 0}, "structure_from_the_learned_potentials": {"cell_angstrom": [10.5, 10.5, 28.0], "elements": "Si Si O O Si O Si O Si Si O O O O O O Si O O Si O O Si O O O O O Si O O O O Si O O Si Si O O Si O Si Si O O Si Si O O O O O O Si O O O O O O O Si O O Si O Si Si O O Si O O O O O O Hf O Hf O O O Hf O O O O O O O Hf O O Hf O O O Hf O Hf Hf Hf Hf O Hf O Hf Hf O Hf O O O O O Hf O O Hf Hf O O Hf Hf O O O O O O O O O Hf Hf O O O Hf O Hf Hf Ga Na Ga O Na O Na Na O O O O Na Na", "tags": "01010000111000011101111001001111111001100001110001010110001110011110111022211112211121111122122211112122122121122121211221212111121112221121111211111111111111", "positions_angstrom": [[4.026, 0.804, 5.971], [8.777, 4.734, 10.262], [7.85, 9.579, 5.125], [8.111, 6.132, 9.735], [6.425, 9.243, 5.882], [7.815, 1.216, 8.338], [9.622, 6.257, 5.8], [5.628, 2.714, 8.618], [4.475, 5.277, 10.989], [0.669, 1.669, 10.576], [1.589, 5.637, 11.997], [0.784, 2.546, 5.28], [5.471, 4.987, 5.331], [0.204, 5.222, 5.099], [9.85, 6.064, 7.418], [6.154, 7.794, 9.534], [7.051, 2.257, 9.309], [2.394, 9.793, 9.307], [6.724, 6.075, 7.392], [6.7, 6.456, 8.988], [10.159, 4.475, 9.47], [3.759, 3.981, 10.186], [1.337, 5.438, 13.646], [9.876, 7.841, 5.453], [8.093, 5.905, 5.29], [5.152, 5.024, 12.356], [2.8, 4.302, 5.219], [1.184, 4.244, 7.292], [8.75, 5.585, 13.342], [6.99, 1.427, 10.72], [1.484, 6.176, 9.212], [1.716, 1.781, 9.288], [0.07, 1.112, 13.844], [4.709, 4.0, 8.88], [5.592, 5.268, 9.571], [3.598, 0.368, 7.504], [8.024, 10.09, 8.248], [1.95, 6.57, 10.746], [8.833, 4.711, 11.864], [4.524, 2.376, 5.815], [1.084, 0.961, 5.583], [5.212, 10.276, 5.498], [9.383, 9.387, 5.694], [8.415, 0.575, 10.898], [9.564, 1.546, 10.273], [3.252, 9.786, 11.899], [1.238, 4.073, 5.68], [2.177, 0.593, 8.293], [4.113, 4.438, 7.472], [8.089, 1.99, 14.306], [6.049, 7.687, 5.484], [3.59, 6.602, 10.698], [2.629, 0.649, 5.102], [8.268, 9.771, 9.845], [9.019, 0.754, 13.942], [6.734, 9.429, 7.484], [9.28, 9.691, 7.3], [1.032, 0.646, 7.171], [7.766, 3.63, 9.643], [0.951, 2.837, 11.571], [1.413, 8.073, 11.02], [10.432, 10.447, 5.001], [4.257, 4.004, 5.914], [8.558, 0.111, 12.408], [7.951, 6.933, 13.152], [2.0, 9.568, 10.912], [0.884, 0.168, 11.21], [0.467, 5.274, 8.312], [3.41, 0.061, 13.391], [8.052, 4.619, 14.414], [2.991, 1.625, 13.261], [6.55, 6.152, 5.797], [5.414, 9.722, 22.187], [7.88, 8.302, 20.844], [2.864, 9.845, 22.3], [1.612, 3.9, 14.067], [8.844, 4.563, 17.055], [0.076, 1.122, 20.246], [2.497, 2.961, 17.011], [10.387, 9.873, 22.343], [9.716, 1.298, 21.99], [4.031, 6.442, 18.173], [0.144, 8.188, 20.298], [6.384, 5.2, 16.467], [9.483, 4.636, 21.857], [1.25, 8.214, 16.537], [1.259, 4.676, 16.709], [3.777, 2.886, 18.546], [8.865, 1.724, 17.043], [9.29, 6.506, 18.678], [2.976, 6.503, 22.228], [7.904, 4.45, 20.673], [5.204, 1.246, 18.102], [0.479, 2.962, 22.136], [8.349, 6.328, 22.318], [6.636, 9.907, 20.617], [9.258, 9.875, 18.235], [3.857, 1.446, 16.336], [5.331, 4.804, 20.207], [2.582, 6.432, 16.646], [5.444, 1.246, 20.381], [7.84, 6.426, 17.195], [4.119, 8.185, 21.738], [1.809, 2.958, 20.611], [7.86, 9.844, 16.755], [2.632, 8.212, 20.324], [1.52, 9.908, 20.694], [5.791, 3.011, 14.859], [4.171, 0.998, 21.991], [2.548, 9.862, 16.586], [1.315, 6.484, 18.484], [9.541, 7.977, 21.895], [0.289, 6.388, 22.199], [5.284, 8.297, 20.088], [2.709, 4.75, 20.383], [6.331, 0.645, 16.378], [5.696, 1.689, 22.999], [5.151, 4.67, 18.05], [2.542, 9.873, 14.562], [8.566, 2.908, 22.699], [6.845, 6.277, 20.8], [10.458, 4.828, 18.188], [7.955, 0.818, 21.269], [0.19, 4.696, 20.256], [4.238, 4.886, 21.892], [7.551, 3.228, 15.944], [1.344, 1.184, 16.66], [4.002, 10.012, 18.077], [6.591, 6.46, 18.754], [3.395, 2.962, 22.061], [1.277, 9.882, 18.559], [9.087, 7.932, 16.578], [0.969, 2.923, 18.58], [5.467, 6.714, 22.174], [2.649, 1.094, 20.469], [1.602, 6.412, 20.63], [10.416, 1.089, 18.068], [6.562, 10.122, 18.618], [5.927, 4.241, 22.678], [6.318, 2.944, 17.768], [5.052, 8.216, 18.007], [6.611, 8.18, 16.719], [10.455, 8.18, 18.1], [6.756, 2.755, 21.759], [5.266, 1.306, 15.025], [6.826, 3.25, 12.838], [1.292, 2.297, 13.288], [2.33, 6.307, 14.568], [6.052, 6.326, 14.296], [8.77, 10.023, 14.961], [7.552, 8.133, 11.422], [4.624, 9.185, 9.125], [4.997, 0.072, 13.732], [10.295, 5.931, 13.817], [3.725, 4.552, 16.499], [3.769, 8.145, 16.391], [10.264, 8.235, 14.619], [3.951, 4.032, 14.149]]}, "structure_after_r2SCAN": {"cell_angstrom": [10.5, 10.5, 28.0], "elements": "Si Si O O Si O Si O Si Si O O O O O O Si O O Si O O Si O O O O O Si O O O O Si O O Si Si O O Si O Si Si O O Si Si O O O O O O Si O O O O O O O Si O O Si O Si Si O O Si O O O O O O Hf O Hf O O O Hf O O O O O O O Hf O O Hf O O O Hf O Hf Hf Hf Hf O Hf O Hf Hf O Hf O O O O O Hf O O Hf Hf O O Hf Hf O O O O O O O O O Hf Hf O O O Hf O Hf Hf Ga Na Ga O Na O Na Na O O O O Na Na", "tags": "01010000111000011101111001001111111001100001110001010110001110011110111022211112211121111122122211112122122121122121211221212111121112221121111211111111111111", "positions_angstrom": [[4.026, 0.804, 5.971], [8.779, 4.726, 10.203], [7.85, 9.579, 5.125], [8.147, 6.139, 9.69], [6.425, 9.243, 5.882], [7.815, 1.216, 8.338], [9.622, 6.257, 5.8], [5.628, 2.714, 8.618], [4.504, 5.36, 10.951], [0.69, 1.638, 10.552], [1.637, 5.494, 11.865], [0.784, 2.546, 5.28], [5.471, 4.987, 5.331], [0.204, 5.222, 5.099], [9.85, 6.064, 7.418], [6.201, 7.82, 9.547], [7.057, 2.268, 9.286], [2.272, 9.709, 9.193], [6.724, 6.075, 7.392], [6.726, 6.481, 8.98], [10.186, 4.467, 9.466], [3.789, 4.031, 10.195], [1.449, 5.211, 13.518], [9.876, 7.841, 5.453], [8.093, 5.905, 5.29], [5.251, 5.174, 12.288], [2.8, 4.302, 5.219], [1.184, 4.244, 7.292], [8.827, 5.507, 13.26], [7.043, 1.468, 10.712], [1.518, 6.172, 9.143], [1.779, 1.776, 9.302], [0.2, 0.946, 13.755], [4.723, 4.013, 8.882], [5.606, 5.303, 9.536], [3.598, 0.368, 7.504], [8.024, 10.09, 8.248], [1.947, 6.529, 10.694], [8.792, 4.635, 11.79], [4.524, 2.376, 5.815], [1.084, 0.961, 5.583], [5.212, 10.276, 5.498], [9.383, 9.387, 5.694], [8.459, 0.585, 10.839], [9.608, 1.519, 10.164], [3.306, 9.586, 11.623], [1.238, 4.073, 5.68], [2.177, 0.593, 8.293], [4.113, 4.438, 7.472], [8.282, 2.017, 14.11], [6.049, 7.687, 5.484], [3.586, 6.661, 10.629], [2.629, 0.649, 5.102], [8.274, 9.764, 9.825], [9.13, 0.706, 13.838], [6.734, 9.429, 7.484], [9.28, 9.691, 7.3], [1.032, 0.646, 7.171], [7.785, 3.65, 9.517], [0.898, 2.789, 11.575], [1.297, 7.992, 10.972], [10.432, 10.447, 5.001], [4.257, 4.004, 5.914], [8.645, 0.067, 12.313], [8.29, 6.985, 13.06], [1.922, 9.467, 10.795], [0.895, 0.122, 11.162], [0.467, 5.274, 8.312], [3.494, -0.15, 13.13], [7.942, 4.672, 14.281], [3.089, 1.402, 12.915], [6.55, 6.152, 5.797], [5.387, 9.538, 21.882], [7.853, 8.118, 20.54], [2.837, 9.661, 21.995], [1.868, 3.698, 13.941], [8.814, 4.424, 16.78], [0.047, 0.954, 19.932], [2.465, 2.789, 16.692], [10.36, 9.689, 22.038], [9.689, 1.114, 21.686], [4.006, 6.267, 17.927], [0.11, 8.002, 19.988], [6.322, 4.997, 16.257], [9.456, 4.452, 21.553], [1.203, 8.036, 16.224], [1.214, 4.511, 16.401], [3.76, 2.679, 18.23], [8.906, 1.744, 16.858], [9.266, 6.332, 18.386], [2.948, 6.319, 21.923], [7.877, 4.266, 20.369], [5.175, 1.066, 17.805], [0.452, 2.778, 21.832], [8.322, 6.144, 22.013], [6.608, 9.723, 20.312], [9.233, 9.725, 17.902], [3.863, 1.296, 16.004], [5.322, 4.613, 19.904], [2.564, 6.262, 16.429], [5.417, 1.062, 20.077], [7.81, 6.235, 16.925], [4.092, 8.001, 21.434], [1.782, 2.774, 20.306], [7.783, 9.585, 16.494], [2.605, 8.028, 20.02], [1.493, 9.724, 20.389], [5.844, 2.824, 14.553], [4.144, 0.814, 21.686], [2.51, 9.669, 16.317], [1.279, 6.308, 18.184], [9.514, 7.793, 21.59], [0.262, 6.204, 21.894], [5.236, 8.148, 19.788], [2.682, 4.566, 20.079], [6.372, 0.516, 16.08], [5.67, 1.505, 22.694], [5.09, 4.465, 17.8], [2.595, 9.676, 14.267], [8.539, 2.724, 22.394], [6.818, 6.093, 20.496], [10.436, 4.642, 17.894], [7.928, 0.634, 20.964], [0.164, 4.506, 19.949], [4.211, 4.702, 21.588], [7.542, 3.083, 15.777], [1.343, 1.0, 16.367], [3.978, 9.852, 17.757], [6.563, 6.375, 18.468], [3.368, 2.778, 21.757], [1.255, 9.683, 18.249], [9.025, 7.755, 16.292], [0.992, 2.756, 18.268], [5.44, 6.53, 21.87], [2.622, 0.91, 20.165], [1.575, 6.228, 20.325], [10.403, 0.938, 17.779], [6.524, 9.874, 18.284], [5.9, 4.057, 22.374], [6.305, 2.757, 17.529], [5.037, 8.03, 17.723], [6.53, 7.951, 16.325], [10.42, 8.011, 17.802], [6.729, 2.571, 21.455], [5.276, 1.146, 14.731], [6.938, 3.258, 12.687], [1.438, 2.105, 13.196], [2.447, 6.147, 14.341], [6.17, 6.485, 14.198], [8.791, 9.964, 14.801], [7.633, 8.198, 11.445], [4.578, 9.164, 9.668], [5.079, -0.152, 13.451], [10.393, 5.587, 13.746], [3.689, 4.394, 16.266], [3.733, 7.959, 16.134], [10.137, 8.063, 14.326], [4.166, 4.146, 14.068]]}, "run_times": ["melt and quench of 2 cells with the learned potential PET-MAD, 64 runs (158 atoms): 2,685 to 6,241 s each on 4 vCPUs (AMD EPYC, Intel Xeon).", "r²SCAN relaxation, 125 runs (158 atoms): 138 to 780 s each on 16 vCPUs (AMD EPYC, Intel Xeon).", "HSE06 single point, 4 runs (158 atoms): 514 to 1,085 s each on 16 vCPUs (AMD EPYC, Intel Xeon)."]}